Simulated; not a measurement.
{"formula": "CsDyCdTe3", "space_group": "Cmcm", "property": "surface energy and band edges", "of": {"face": "(0 2 1)", "termination": "half a plane of Dy, with Te at 0.83 Å beneath it as cut"}, "method": {"name": "r²SCAN+rVV10 on a slab, with HSE06 for the band edges that are marked so", "program": "our DFT code", "known_error": "In our tests on ten faces, ionisation energies were on average 0.4 eV off in HSE06 and 0.8 in r²SCAN, and up to 1.1 and 1.7 too low (MgO), and seven faces' affinities 0.3 and 0.4 eV off on average, and up to 0.9 and 1.2; the surface energy is untested."}, "notes": ["The band edges are the crystal's own, and leave out the face's states in the gap.", "The cut leaves half of one plane on each side, and a face that ends in a whole plane can have very different values.", "The cut breaks 9.3 Cs–Te (3.81 to 4.04 Å) and 4.6 Dy–Te (3.11 to 3.13 Å) bonds per nm², for the two new faces together.", "The band edges leave out the 4f levels of Dy, which may really lie in the gap and set the ionisation energy or the affinity.", "The slab is bare and stoichiometric. A learned potential (PET-OMat) chose its cut and starting positions, from which r²SCAN+rVV10 relaxed it, with its middle held. A reconstruction may have been missed.", "The remaining notes are on the crystal's structure and ground state.", "Dy is calculated as trivalent, with its 4f electrons held in the core, so their moment and levels are left out. Its PAW file is pslibrary's, regenerated with an added f projector that was set by agreement with VASP.", "The gap in r²SCAN+rVV10 is typically 20 to 30% too narrow, by our tests.", "With spin–orbit coupling a gap in r²SCAN+rVV10 is usually too narrow, so it needn't be nearer the real one than the gap without.", "The ground state's values with spin–orbit coupling are our DFT code's without it, plus the changes that VASP finds in r²SCAN, since our DFT code can't add it with our PAW files that hold 4f electrons in the core."], "caution": "Some of these results are doubtful; see the notes after them.", "values": {"surface_energy_J_per_m2": 0.53, "ionisation_energy_eV": 4.05, "electron_affinity_eV": 2.23, "ionisation_energy_hse06_eV": 4.23, "electron_affinity_hse06_eV": 2.05, "gap_at_face_eV": 1.69, "empty_surface_states_below_conduction_bottom_eV": 0.13, "tensile_surface_stress_averaged_over_directions_N_per_m": 0.1, "outer_atoms_move_out_from_slab_middle_A": {"Dy": -0.59}}, "structure": {"cell": {"a": 4.488, "b": 16.724, "c": 11.759}, "sites": [["Cs", "4c", 0, 0.2514, 0.25], ["Dy", "4a", 0, 0, 0], ["Cd", "4c", 0, 0.5412, 0.25], ["Te", "4c", 0, 0.9358, 0.25], ["Te", "8f", 0, 0.3753, 0.545]], "relaxed_in": "r²SCAN+rVV10", "starting_structure": "a calculated one from the Materials Project", "slab": {"atoms": 72, "thickness_A": 20.4, "surface_cell": {"a": 8.98, "b": 14.6, "gamma": 81.2}}}, "ground_state": {"method": "r²SCAN+rVV10", "program": "our DFT code", "energy_above_hull_meV_per_atom": 0, "magnetic_order_without_4f_moments": "none"}, "notes_on_the_results": {"notes": ["The values leave out spin–orbit coupling, which takes the crystal's gap from 1.82 to 1.57 eV, and can move both band edges.", "Another cut of this face, which the learned potential puts about as low or lower, wasn't calculated to the end or failed a check.", "The remaining notes are on the crystal's structure and ground state.", "The ground state's band edges weren't searched for again with spin–orbit coupling, so its gap with that may be too wide."]}, "run_times": {"this_property": ["The learned potential PET-OMat, first guess at the structure, which DFT may not use (12 atoms): 10 s on 4 vCPUs (AMD EPYC).", "The learned potential PET-OMat, screening and relaxations of candidate slabs, 3 runs (at most 128 atoms): from 73 s (1 face) to 5.2 min (14 faces) on 16 vCPUs (AMD EPYC), summing to 8.2 min.", "Our DFT code, r²SCAN+rVV10 relaxation in a fixed cell, 6 runs (4 k-points, cell with vacuum): from 37 s (36 atoms, 5 steps) to 2.5 min (72 atoms, 5 steps) on 16 vCPUs (AMD EPYC), summing to 7.6 min.", "Our DFT code, r²SCAN+rVV10 single point, 4 runs: from 11 s (12 atoms, 25 k-points) to 1.7 min (48 atoms, 6 k-points, cell with vacuum) on 4 vCPUs, summing to 2.6 min.", "Our DFT code, r²SCAN+rVV10 single point, 12 runs: from 13 s (24 atoms, 24 k-points) to 4.3 min (36 atoms, 52 k-points, cell with vacuum) on 16 vCPUs, summing to 12 min.", "Our DFT code, r²SCAN+rVV10 single point with band energies, 3 runs (cell with vacuum): from 1.7 min (60 atoms, 5 k-points, bands at 15 k-points) to 3.7 min (72 atoms, 6 k-points, bands at 17 k-points) on 16 vCPUs (AMD EPYC), summing to 7.4 min.", "Our DFT code, r²SCAN+rVV10 single point with band energies, 2 runs (12 atoms, bands at 1 k-point): 14 s (20 k-points) and 15 s (24 k-points) on 4 vCPUs (Intel Xeon).", "Our DFT code, HSE06 single point with band energies (12 atoms, 24 k-points, bands at 1 k-point): 3.1 min on 16 vCPUs (AMD EPYC).", "Our DFT code, HSE06 single point, 3 runs (cell with vacuum): from 11 min (36 atoms, 3 k-points) to 3.2 h (48 atoms, 4 k-points) on 32 vCPUs, summing to 4.6 h.", "Together these used 158 vCPU-hours.", "These runs were for 4 cuts of its faces together."]}}